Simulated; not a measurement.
{"formula": "HfSn2", "space_group": "P6_222", "property": "surface energy and work function", "of": {"face": "(1 0 -1 0)", "termination": "half a plane of Hf, with 2 Sn at 0.80 Å beneath it as cut"}, "method": {"name": "r²SCAN on a slab", "program": "dft", "known_error": "In our r²SCAN tests, work functions were 0.2 eV too low on average and up to 0.7 (37 faces of 16 crystals), and five elements' mean surface energies within 21% of measurement; compounds' are untested."}, "notes": ["The surface stress is rough: in our test on one face of a metal, it went from 0.8 to 1.9 N/m with the mesh and the thickness.", "The cut leaves half of one plane on each side, and a face that ends in a whole plane can have very different values.", "The cut breaks 21.4 Hf–Sn (3.00 to 3.18 Å), 16.7 Sn–Sn (3.00 to 3.19 Å) and 4.8 Hf–Hf (3.75 Å) bonds per nm², for the two new faces together.", "The slab is bare and stoichiometric. A learned potential (PET-OMat) chose its cut and starting positions, from which r²SCAN relaxed it. A reconstruction may have been missed, and no other thickness was tried.", "The values leave out spin–orbit coupling."], "values": {"surface_energy_J_per_m2": 1.17, "work_function_eV": 3.95, "tensile_surface_stress_averaged_over_directions_N_per_m": 0.7, "outer_atoms_move_out_from_slab_middle_A": {"Hf": -0.51}}, "structure": {"cell": {"a": 5.505, "c": 7.637}, "sites": [["Hf", "3c", 0.5, 0, 0], ["Sn", "6i", 0.1673, 0.3346, 0]], "relaxed_in": "r²SCAN", "starting_structure": "a calculated one from the Materials Project", "slab": {"atoms": 54, "thickness_A": 14.3, "surface_cell": {"a": 5.5, "b": 15.27, "gamma": 90.0}}}, "ground_state": {"method": "r²SCAN", "program": "dft", "energy_above_hull_meV_per_atom": 0, "magnetic_order": "none"}, "notes_on_the_results": {"notes": ["Another cut of this face gives 1.2 J/m², as the mean of its two sides."]}, "run_times": {"this_property": ["The learned potential PET-OMat, first guess at the structure, which DFT may not use (9 atoms): 8 s on 4 vCPUs (AMD EPYC).", "The learned potential PET-OMat, screening and relaxations of candidate slabs, 3 runs (at most 112 atoms): from 41 s (1 face) to 3.7 min (14 faces) on 16 vCPUs (AMD EPYC), summing to 5.2 min.", "r²SCAN relaxation in a fixed cell, 4 runs (cell with vacuum): from 34 s (18 atoms, 49 k-points, 5 steps) to 2.0 min (54 atoms, 21 k-points, 6 steps) on 16 vCPUs (AMD EPYC), summing to 5.0 min.", "r²SCAN single point, 6 runs: from 26 s (18 atoms, 100 k-points, cell with vacuum) to 2.0 min (54 atoms, 40 k-points, cell with vacuum) on 16 vCPUs (AMD EPYC), summing to 7.0 min.", "r²SCAN single point, 2 runs (9 atoms): 28 s (900 k-points) and 2.1 min (1,120 k-points) on 4 vCPUs (AMD EPYC).", "Together these used 4.8 vCPU-hours.", "These runs were for 4 cuts of its faces together."]}}